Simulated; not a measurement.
{"formula": "HfZnAl", "space_group": "P6_3/mmc", "property": "electric field gradients and quadrupole couplings", "method": {"name": "r²SCAN", "program": "dft", "known_error": "In our tests on 74 crystals, 83 quadrupole couplings of various elements lay typically 10% from the measured ones, and within 25% four times in five, though small ones can be far off."}, "notes": ["The gradients are for atoms at rest. Vzz is the tensor's principal value of largest size. A coupling is the size of eQVzz/h, for the isotope's tabulated quadrupole moment Q (Stone, IAEA, INDC(NDS)-0833, 2021).", "Spin–orbit coupling is left out, which can move the gradients at and beside Hf. In our tests it moved some heavy elements' by next to nothing, and Bi's in Bi₂Se₃ by over half."], "caution": "Some of these results are doubtful; see the notes after them.", "structure": {"cell": {"a": 4.319, "c": 6.273}, "sites": [["Hf", "2a", 0, 0, 0], ["Zn", "2c", "1/3", "2/3", 0.25], ["Al", "2d", "1/3", "2/3", 0.75]], "relaxed_in": "r²SCAN", "starting_structure": "a calculated one from the Alexandria database"}, "values": {"sites": {"Hf": {"Vzz_1e21_V_per_m2": -30.3, "asymmetry": 0.0, "isotope": "177Hf", "quadrupole_coupling_size_MHz": 2470, "highest_NQR_line_MHz": 529}, "Zn": {"Vzz_1e21_V_per_m2": 2.36, "asymmetry": 0.0, "isotope": "67Zn", "quadrupole_coupling_size_MHz": 6.96, "highest_NQR_line_MHz": 2.09}, "Al": {"Vzz_1e21_V_per_m2": 1.97, "asymmetry": 0.0, "Vzz_axis": "along c", "isotope": "27Al", "quadrupole_coupling_size_MHz": 6.97, "highest_NQR_line_MHz": 2.09}}}, "ground_state": {"method": "r²SCAN", "program": "dft", "energy_above_hull_meV_per_atom": 23, "magnetic_order": "none"}, "notes_on_the_results": {"notes": ["By Löwdin's projections, Al's p orbital along the axis of Vzz holds 0.93 electrons, and the two across it 0.99 each on average. These counts move charge from anions to cations, so they compare only between sites with like neighbours, and to about 0.03 electron. In our tests an imbalance of under 0.2 electron followed the gradient poorly.", "At Hf and Zn, a coarser mesh of k-points may change the gradient by up to a quarter, or by 0.04 × 10²¹ V/m² where it is small.", "The remaining notes are on the crystal's structure and ground state.", "The crystal lies 23 meV per atom above another structure of this formula, one from the Materials Project in space group Imma."]}, "run_times": {"this_property": ["r²SCAN single point with electric field gradients, 2 runs (6 atoms): 17 s (2,250 k-points) and 28 s (4,693 k-points) on 4 vCPUs (AMD EPYC).", "r²SCAN single point (6 atoms, 1,152 k-points): 48 s on 4 vCPUs (Intel Xeon).", "Together these used 6.2 vCPU-minutes."]}}